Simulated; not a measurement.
{"formula": "La4MgRu", "space_group": "F-43m", "property": "plasma frequency and Fermi velocity", "method": {"name": "r²SCAN", "program": "The DFT code and BoltzTraP2 26.3.1", "known_error": "In our tests on 28 metals, its plasma frequencies missed the measured ones by 13% in the median and were mostly too high, most of all in the magnets Fe and FeSn, at 1.7 and 2.6 times the measured."}, "notes": ["BoltzTraP2 interpolated the bands from 35 irreducible k-points. The sums over the Fermi surface are at 300 K, without spin–orbit coupling. The plasma frequency is Drude's, unscreened. All electrons are taken to have one mean free path λ, which isn't calculated. Correlations that make electrons heavier are left out."], "values": {"plasma_frequency_eV": 1.14, "rms_fermi_velocity_1e5_m_per_s": 1.3, "resistivity_times_mean_free_path_1e-16_ohm_m2": 56.4}, "structure": {"cell": {"a": 14.325}, "sites": [["La", "16e", 0.0939, 0.0939, 0.0939], ["La", "24f", 0.3095, 0, 0], ["La", "24g", 0.5634, 0.25, 0.25], ["Mg", "16e", 0.3275, 0.3275, 0.3275], ["Ru", "16e", 0.8858, 0.8858, 0.8858]], "relaxed_in": "r²SCAN", "starting_structure": "a calculated one from the Materials Project"}, "ground_state": {"method": "r²SCAN", "program": "dft", "energy_above_hull_meV_per_atom": 0, "magnetic_order": "none"}, "run_times": {"this_property": ["r²SCAN single point with band energies, 5 runs (24 atoms, 4×4×4 k-mesh): from 23 s (bands at 10 k-points) to 4.1 min (bands at 320 k-points) on 16 vCPUs (AMD EPYC), summing to 9.6 min.", "BoltzTraP2, band interpolation and Boltzmann transport, 3 runs (24 atoms): from 3 s (14 bands, 10 irreducible k-points) to 4 s (15 bands, 35 irreducible k-points) on 4 vCPUs (Intel Xeon), summing to 11 s.", "Together these used 2.6 vCPU-hours."]}}